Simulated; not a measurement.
{"formula": "Rb2U3OsO12", "space_group": "C2/m", "property": "refractive index and optical absorption", "method": {"name": "r²SCAN by independent particles, moved to HSE06's gap, without excitons, local fields, phonons or spin–orbit coupling", "program": "dft", "known_error": "In our test on PbTe, whose gap spin–orbit coupling nearly closes, this method falsely made it a solar cell of 28% efficiency."}, "notes": ["Spin–orbit coupling, which is left out, splits a partly filled f shell, and may change the gap and this spectrum markedly.", "The onsets share the error of HSE06's gap. We have no test on such magnets, and in our tests on four magnetic dioxides of actinides HSE06 missed the measured gap by 0.3 eV on average.", "The remaining notes are on the crystal's structure and ground state.", "A partly filled 5f shell has several states in r²SCAN, and a calculation can end in one that is up to 0.1 eV per atom above the lowest, with another gap and another ranking of the magnetic orders. An order of the 5f electrons can distort a crystal far more here than it really does: in our tests it strained a cubic one by 3.5%.", "The ground state's moments on uranium are the spins alone, without the orbital moments that spin–orbit coupling brings. The real moments on uranium, and their order, may be quite different, or they may vanish.", "r²SCAN puts the filled 5f levels of uranium too high and the empty ones too low, so the real gap may be much wider than r²SCAN's, as it was by 1.5 to 2 eV in our tests of three dioxides.", "The ground state's band edges weren't searched for again with spin–orbit coupling, so its gap with that may be too wide. The ground state's two gaps alone don't show whether spin–orbit coupling has inverted the bands.", "With spin–orbit coupling a gap in r²SCAN is usually too narrow, unless the bands are inverted, so it needn't be nearer the real one than the gap without.", "The magnetic orders were compared without spin–orbit coupling, which is strong on Os, and can change which is lowest.", "r²SCAN can choose the wrong magnetic order, or give one to a crystal that really has none."], "caution": "Some of these results are doubtful; see the notes after them.", "values": {"refractive_index_at_long_wavelengths": 2.08, "electronic_permittivity": 4.32, "refractive_index_at_589_nm": 2.23, "refractive_index_at_589_nm_by_polarisation": {"nearly perpendicular to the ac plane": 2.19, "at 4° from c": 2.22, "nearly perpendicular to the bc plane": 2.27}, "birefringence_at_long_wavelengths": 0.068, "birefringence_at_589_nm": 0.08, "abbe_number": null, "onset_of_direct_absorption_at_1_per_μm_eV": 2.23, "onset_above_band_gap_eV": 0.03, "onset_of_direct_absorption_at_10_per_μm_eV": 3.18, "direct_absorption_at_589_nm_per_μm": 0, "efficiency_of_an_ideal_solar_cell_0.5_μm_thick_by_direct_absorption_percent": 9.3}, "structure": {"cell": {"a": 13.035, "b": 7.901, "c": 7.551, "beta": 123.11}, "sites": [["Rb", "4i", 0.3491, 0, 0.0873], ["U", "2a", 0, 0, 0], ["U", "4f", 0.25, 0.25, 0.5], ["Os", "2c", 0, 0, 0.5], ["O", "4i", 0.0624, 0, 0.7988], ["O", "4i", 0.3186, 0, 0.5601], ["O", "8j", 0.1179, 0.1747, 0.5554], ["O", "8j", 0.1353, 0.1961, 0.1834]], "relaxed_in": "r²SCAN", "starting_structure": "a calculated one from the Alexandria database"}, "ground_state": {"method": "r²SCAN", "program": "dft", "energy_above_hull_meV_per_atom": 38, "magnetic_order": "antiferromagnetic"}, "notes_on_the_results": {"notes": ["Spin–orbit coupling takes much of r²SCAN's gap, so this spectrum, which lacks it, may be far from the real one.", "Every transition is moved up by 1.80 eV, which makes the least direct gap 2.23 eV, as in HSE06. The band gap in HSE06 is 2.20 eV, and without phonons nothing is absorbed between the two.", "The transition across r²SCAN's least direct gap is forbidden or nearly so: its Kane energy 2|p|²/m is under 0.01 eV. The first transition at that point whose mean Kane energy is 1 eV or more lies 2.53 eV higher.", "Some polarisation reaches 1 per μm at 2.23 eV, but from 2.45 to 2.98 eV none does, and only at 3.10 eV do they all. The first polarisation lies at 57° from c and the last nearly perpendicular to the ab plane, 28° apart. In between, the strongest absorption falls back to 0.04 per μm, at 2.71 eV.", "Up to 9 eV, the mean ε₂, smoothed by 0.1 eV, has peaks of 1.6 at 3.3 eV, 1.8 at 3.8 eV, 5.0 at 5.1 eV and 3.9 at 8.1 eV.", "The mean index rises by 0.0225 from 656 to 486 nm, for an Abbe number of 54.6, which doesn't count, since the crystal absorbs at or near those wavelengths.", "Sunlight (AM1.5G) offers 10.6 mA/cm² above the band gap of 2.20 eV, of which a film 500 nm thick on a mirror, with no reflection at its front, absorbs 5.4. With only the radiative loss of a perfect absorber with that gap, a film's efficiency would be 9.3%. That is as uncertain as the absorption near the edge.", "The shift exceeds the gap that it corrects, so the strength of the absorption near the edge is uncertain. Where that absorption is strong, the index is uncertain too, even at long wavelengths. In a magnet one shift for all transitions is crude, and those within an ion's own shell, which colour many such crystals, are missing. With uranium, spin–orbit coupling could lower the edge by anything from almost nothing to about 1.2 eV, and no value from this spectrum is corrected for that. If p, d or f levels of uranium and Os form a band edge, spin–orbit coupling mixes them, which can brighten a weak or forbidden transition, though not one that parity forbids, and can shrink the spread between polarisations. r²SCAN misplaces the f levels of uranium, so the transitions from or to them are unreliable.", "A weaker band lies below the main absorption, and the onset at 1 per μm may be either's.", "HSE06 can hold up moments and open a false gap in a compound of a 4d or 5d metal that is really a metal, as many ruthenates and molybdates are.", "The remaining notes are on the crystal's structure and ground state.", "The crystal's relaxation began in space group R-3m with 18 atoms in the primitive cell, and didn't keep that symmetry."]}, "run_times": {"this_property": ["HSE06 single point with band energies, 2 runs (36 atoms, 18 k-points, bands at 6 k-points, spin-polarised): 15 to 17 min each on 32 vCPUs (Intel Xeon).", "PBEsol+U single point, 2 runs (36 atoms, 4 k-points, spin-polarised): 53 to 80 s each on 4 vCPUs (Intel Xeon).", "PBEsol+U search for the lowest filling of the orbitals (36 atoms, 4 k-points, spin-polarised, light settings): 7.4 min on 4 vCPUs (Intel Xeon).", "r²SCAN single point with independent-particle optics, 2 runs (36 atoms, 64 k-points, spin-polarised): 3.4 min (1 k-point for the optics, 125 empty bands) and 83 min (210 empty bands, k·p interpolation between the k-points) on 16 vCPUs (Intel Xeon).", "Together these used 41 vCPU-hours."]}}